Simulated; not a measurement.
{"formula": "FrRa2Co2F9", "space_group": "R3m", "property": "relaxed structure and formation energy", "method": {"name": "r²SCAN+U (U = 2.3 eV on Co)", "program": "dft", "known_error": "On oxides and halides with a U in our tests, it missed measured formation enthalpies by 0.03 eV per atom and volumes by 1% on average."}, "notes": ["DFT took every step of the relaxation. No distortion of lower symmetry was looked for, except any that an order of spins or orbitals brings, so the crystal may be unstable against one.", "The values with spin–orbit coupling rest on a further run, with no atom moved and the spins started along c. All the others leave it out.", "The hull is built from a list of measured and predicted phases of these elements, in the same method. Most of those were relaxed by a learned potential and then loosely by DFT, which in a few left the potential's cell as it was.", "The energies of the metals with a U, and of O₂, F₂ and Cl₂, each have a shift that is fitted to measured formation enthalpies.", "In our tests on fluorides of Cr and Co, the method favoured the metal's higher valence by about 0.2 eV per metal atom, which bears on the energy above the hull.", "A label such as Ra1 counts that element's sites, in the structure's order.", "The formation energy is relative to bcc Fr (a calculated form, as the solid has never been made), bcc Ra, Co's fitted energy and F₂'s fitted energy.", "Our list of phases has no other structure of this formula, so none was compared.", "Nearly all the compounds of Fr and Ra from which the hull is built are copies of like elements' compounds, so a missing competing phase is likelier than usual.", "In our tests on five chlorides and bromides, the gap in r²SCAN with a U was up to 1.5 eV too narrow. We have tested no fluoride, whose gap may be several eV too narrow.", "r²SCAN+U can choose the wrong magnetic order, or give one to a crystal that really has none."], "caution": "Some of these results are doubtful; see the notes after them.", "values": {"formation_energy_eV_per_atom": -3.197, "energy_above_hull_meV_per_atom": 7, "band_gap_eV": 4.03, "gap_is_direct": false, "least_direct_gap_eV": 4.07, "density_g_per_cm3": 7.07, "volume_Å3_per_atom": 16.16, "magnetic_order": "ferrimagnetic", "kind_of_order_is_decided_in_this_method": true, "net_moment_μB_per_formula_unit": 0.0, "formation_energy_with_spin_orbit_eV_per_atom": -3.196, "band_gap_with_spin_orbit_eV": 4.02, "dimensions_of_bonding": 3, "is_polar": true, "nearest_neighbours_Å": {"Co–F": 1.99, "Ra–F": 2.8, "Fr–F": 3.02}, "neighbours": {"Fr": "12 F (3 at 3.02, 6 at 3.03 and 3 at 3.22 Å) [FrF₁₂ anticuboctahedron]", "Ra1": "12 F (3 at 2.80, 3 at 2.81 and 6 at 3.01 Å) [RaF₁₂ cuboctahedron]", "Ra2": "12 F (3 at 2.86, 6 at 3.05 and 3 at 3.11 Å) [RaF₁₂ anticuboctahedron]", "Co1 and Co2": "6 F at 1.99 to 2.15 Å [CoF₆ octahedron, angles 84 to 100°]", "F1": "2 Co at 2.13 and 2.15 Å (172° apart), 3 Ra (2 at 3.01 and 1 at 3.11 Å) and 1 Fr at 3.22 Å", "F2": "1 Co at 1.99 Å, 2 Ra at 2.80 and 2.86 Å and 2 Fr at 3.03 Å", "F3": "1 Co at 1.99 Å, 3 Ra (1 at 2.81 and 2 at 3.05 Å) and 1 Fr at 3.02 Å"}, "shortest_distances_of_other_pairs_Å": {"Ra–Co": 3.68, "Fr–Co": 3.7, "Fr–Ra": 3.98}, "lowest_mixture_of_other_formulas": [{"formula": "Ra2CoF6", "space_group": "I4/mmm", "share_of_atoms": 0.482, "formation_energy_eV_per_atom": -3.536, "structure_is_by_analogy": true}, {"formula": "Fr4Co3F10", "space_group": "Cmce", "share_of_atoms": 0.304, "formation_energy_eV_per_atom": -2.646, "structure_is_by_analogy": true}, {"formula": "RaCoF4", "space_group": "Cmc2_1", "share_of_atoms": 0.214, "formation_energy_eV_per_atom": -3.249, "structure_is_by_analogy": true}], "energy_above_that_mixture_meV_per_atom": 7}, "structure": {"cell": {"a": 6.012, "c": 21.69}, "sites": [["Fr", "3a", 0, 0, 0], ["Ra", "3a", 0, 0, 0.2151], ["Ra", "3a", 0, 0, 0.4229], ["Co", "3a", 0, 0, 0.6074], ["Co", "3a", 0, 0, 0.8256], ["F", "9b", 0.1591, 0.8409, 0.544], ["F", "9b", 0.1643, 0.8357, 0.3174], ["F", "9b", 0.1659, 0.8341, 0.7804]], "relaxed_in": "r²SCAN+U (U = 2.3 eV on Co)", "before_relaxation": {"source": "a guess, made by putting other elements into another crystal's structure, with its cell estimated from like compounds, by learned potentials and a fit to DFT's volumes", "space_group": "R3m", "cell": {"a": 5.999, "c": 21.482}, "sites": [["Fr", "3a", 0, 0, 0], ["Ra", "3a", 0, 0, 0.2165], ["Ra", "3a", 0, 0, 0.425], ["Co", "3a", 0, 0, 0.6103], ["Co", "3a", 0, 0, 0.8257], ["F", "9b", 0.1582, 0.8418, 0.5446], ["F", "9b", 0.161, 0.839, 0.3202], ["F", "9b", 0.1691, 0.8309, 0.7805]]}}, "notes_on_the_results": {"notes": ["Through its 12 F, Ra1 shares faces with 4 Ra and 6 Co, and corners with 6 Ra. Through its 12 F, Ra2 shares faces with 4 Ra and 4 Co, and corners with 6 Ra and 3 Co. Through its 6 F, Co1 shares faces with 4 Ra, and corners with 3 Ra and 3 Co (Co–F–Co 172°). Through its 6 F, Co2 shares faces with 6 Ra, and corners with 3 Co (Co–F–Co 172°). That count leaves out Fr.", "The relaxed crystal is itself among the listed phases, one built by analogy with a form of CsBa₂Co₂F₉.", "Francium and radium have no stable isotopes, so this crystal is radioactive.", "Its opposed Co moments are equal, as in an antiferromagnet, and it counts as ferrimagnetic only because no symmetry relates their sites.", "Occupations of the d shells' natural orbitals, out of 1 for each spin, with U = 2.3 eV on Co: Co1, majority 1.00 × 5 and minority 1.00 × 2, 0.09 × 2, 0.03; Co2, majority 1.00 × 5 and minority 1.00 × 2, 0.09 × 2, 0.03.", "The electrons with a U may settle in several states, and this is the lowest that a search found in this cell.", "The band gap runs from the top of the valence bands at the zone-boundary point k = (0.5, 0, 0.5) in the spin of the negative moments to the bottom of the conduction bands at the zone-boundary point k = (0, 0, 1.5) in the other. The least direct gap within one spin lies at the zone-boundary point k = (0, 0, 1.5). Here k is in the reciprocal axes of the conventional cell."]}, "run_times": {"relaxation_and_ground_state": ["r²SCAN+U single point, 17 runs: from 19 s (14 atoms, 25 k-points, spin-polarised, light settings) to 2.5 min (28 atoms, 18 k-points, spin-polarised, light settings) on 4 vCPUs (Intel Xeon), summing to 21 min.", "r²SCAN+U single point (28 atoms, 98 k-points, spin-polarised): 1.8 min on 16 vCPUs (Intel Xeon).", "r²SCAN+U search for the lowest filling of the orbitals, 2 runs (14 atoms, 16 k-points, spin-polarised, light settings): 27 to 86 s each on 4 vCPUs (Intel Xeon).", "r²SCAN+U relaxation (14 atoms, 50 k-points, spin-polarised, 9 steps): 2.7 min on 16 vCPUs (Intel Xeon).", "r²SCAN+U single point with band energies, 2 runs (14 atoms, 196 k-points, spin-polarised): 42 s (bands at 29 k-points) and 52 s (bands at 50 k-points) on 16 vCPUs (Intel Xeon).", "r²SCAN+U single point with band energies (14 atoms, 36 k-points, bands at 14 k-points, spin-polarised): 79 s on 4 vCPUs (Intel Xeon).", "r²SCAN+U+SOC single point with band energies (14 atoms, 36 k-points, bands at 14 k-points): 88 s on 16 vCPUs (Intel Xeon).", "Together these used 3.6 vCPU-hours."]}}